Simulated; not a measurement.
{"formula": "Ba2NBr", "space_group": "R-3m", "property": "Seebeck coefficient against doping and temperature", "of": {"carriers": "holes"}, "method": {"name": "Boltzmann equation at a constant relaxation time, on r²SCAN's bands with spin–orbit coupling and without rVV10", "program": "The DFT code and BoltzTraP2 26.3.1", "known_error": "In our only tests with gaps over 1 eV in r²SCAN, on three oxides and TiCoSb, whose gaps reach 2.2 eV, it fell short of all 14 measured coefficients, typically by a third."}, "notes": ["BoltzTraP2 interpolated the bands from 216 k-points that symmetry leaves distinct, and misses further points near the edges by about 1 meV.", "Each mass is that of one parabolic band with as many holes and the same conductivity or Seebeck coefficient. Those are of the holes alone, and count the undoped crystal's own among them.", "The values without an axis are for grains of all orientations side by side.", "While one sign of carrier conducts, the coefficient depends on how the relaxation time changes with energy, and not on its length. The second set of values has scattering in proportion to the density of states, which in doped crystals missed measurements by more, nearly always falling short, and sometimes had the wrong sign.", "Doping only moves the Fermi level in the static crystal's bands, which is crude at 10²¹ per cm³. Phonon drag and polarons are left out, and whether the crystal can be so doped or so heated isn't calculated.", "The remaining notes are on the crystal's structure and ground state.", "A real form can lie above another if it is made at high pressure or temperature. DFT can also misrank two forms, as r²SCAN puts rutile above anatase, and hcp Co above bcc.", "The gap in r²SCAN+rVV10 is typically 20 to 30% too narrow, by our tests."], "caution": "Some of these results are doubtful; see the notes after them.", "structure": {"cell": {"a": 4.11, "c": 23.607}, "sites": [["Ba", "6c", 0, 0, 0.2714], ["N", "3a", 0, 0, 0], ["Br", "3b", 0, 0, 0.5]], "relaxed_in": "r²SCAN+rVV10", "starting_structure": "a calculated one from the Materials Project"}, "values": {"net_doping_per_cm3": [1e+18, 1e+19, 1e+20, 1e+21], "seebeck_coefficient_microvolt_per_K": {"300 K": [688, 490, 295, 121], "600 K": [771, 573, 375, 183], "900 K": [494, 613, 419, 224]}, "seebeck_coefficient_with_scattering_by_density_of_states_microvolt_per_K": {"300 K": [623, 425, 232, 64], "600 K": [718, 520, 322, 137], "900 K": [-253, 547, 378, 187]}, "seebeck_coefficient_by_axis_microvolt_per_K": {"a": {"300 K": [694, 496, 301, 128], "600 K": [779, 581, 384, 192], "900 K": [534, 622, 428, 232]}, "c": {"300 K": [670, 472, 276, 95], "600 K": [737, 539, 341, 144], "900 K": [321, 568, 377, 178]}}, "conductivity_over_relaxation_time_1e18_per_ohm_m_s": {"300 K": [0.014, 0.14, 1.4, 12], "600 K": [0.01, 0.1, 1.0, 9.0], "900 K": [0.0097, 0.077, 0.76, 7.0]}, "conductivity_over_relaxation_time_by_axis_1e18_per_ohm_m_s": {"a": {"300 K": [0.016, 0.16, 1.6, 14], "600 K": [0.012, 0.12, 1.2, 11], "900 K": [0.012, 0.096, 0.96, 9.0]}, "c": {"300 K": [0.011, 0.11, 1.0, 7.8], "600 K": [0.0061, 0.061, 0.59, 4.8], "900 K": [0.0054, 0.039, 0.38, 3.2]}}, "undoped_seebeck_coefficient_microvolt_per_K": {"900 K": -559}, "undoped_seebeck_coefficient_with_scattering_by_density_of_states_microvolt_per_K": {"900 K": -724}, "undoped_seebeck_coefficient_by_axis_microvolt_per_K": {"a": {"900 K": -531}, "c": {"900 K": -643}}, "undoped_conductivity_over_relaxation_time_1e18_per_ohm_m_s": {"900 K": 0.011}, "undoped_conductivity_over_relaxation_time_by_axis_1e18_per_ohm_m_s": {"a": {"900 K": 0.012}, "c": {"900 K": 0.0081}}, "undoped_carriers_of_each_sign_per_cm3": {"900 K": 2e+17}, "fermi_level_below_the_valence_band_top_eV": {"300 K": [-0.14, -0.08, -0.02, 0.06], "600 K": [-0.35, -0.23, -0.11, 0.02], "900 K": [-0.58, -0.4, -0.22, -0.03]}, "conductivity_mass_in_electron_masses": {"300 K": [2.0, 2.0, 2.0, 2.3], "600 K": [2.8, 2.8, 2.8, 3.1], "900 K": [3.7, 3.7, 3.7, 4.0]}, "seebeck_mass_in_electron_masses": {"300 K": [4.5, 4.5, 4.5, 4.6], "600 K": [4.3, 4.3, 4.3, 4.1], "900 K": [4.0, 4.0, 4.0, 3.9]}, "highest_power_factor_over_relaxation_time_1e10_W_per_m_K2_s": {"300 K": 19, "600 K": 30, "900 K": 35}, "doping_at_that_power_factor_per_cm3": {"300 K": 6e+20, "600 K": 1e+21, "900 K": 1e+21}, "seebeck_coefficient_at_that_power_factor_microvolt_per_K": {"300 K": 157, "600 K": 183, "900 K": 224}, "gap_of_these_bands_eV": 1.25}, "ground_state": {"method": "r²SCAN+rVV10", "program": "dft", "energy_above_hull_meV_per_atom": 7, "magnetic_order": "none"}, "notes_on_the_results": {"notes": ["The undoped crystal's own electrons and holes change the coefficient by 10 μV/K or more up to 10¹⁸ per cm³ at 900 K, and the second set's often at heavier doping and lower temperature too. Those values hang on the gap, and on giving electrons and holes the same relaxation time. r²SCAN usually makes a gap too narrow. HSE06 gives these bands a gap of 1.90 eV.", "The bands have a gap of 1.25 eV, against a gap of 1.26 eV without spin–orbit coupling.", "Within 0.3 eV of their top, the valence bands have maxima at the zone-boundary point k = (0, 0.5, 1) (3 valleys) and at a point near k = (0.37, 0.26, 0.5) (6 valleys, 0.29 eV lower). Here k is in the reciprocal axes of the conventional cell. Valleys with a barrier of under 15 meV between them count as one.", "The undoped values hang on the gap, and the coefficient above all on the assumption that electrons and holes have the same relaxation time. At 300 and 600 K the gap is too wide for the sums to give them.", "The highest power factor is sought among the dopings of 10¹⁷ to 10²¹ per cm³ that give the coefficient the carriers' own sign, and leave the Fermi level within 0.5 eV of the gap. At 600 and 900 K it is still rising at one of those limits.", "The remaining notes are on the crystal's structure and ground state.", "The crystal lies 7 meV per atom above another structure of this formula, one from our own calculations in space group P-3m1."]}, "run_times": {"this_property": ["r²SCAN single point, 2 runs (4 atoms): 4 s (100 k-points) and 7 s (392 k-points) on 4 vCPUs (AMD EPYC).", "r²SCAN single point with band energies, 2 runs (4 atoms, 100 k-points): 4 s (bands at 5 k-points) and 6 s (bands at 68 k-points) on 4 vCPUs (AMD EPYC).", "r²SCAN+SOC single point with band energies (4 atoms, 100 k-points, bands at 48 k-points): 10 s on 4 vCPUs (AMD EPYC).", "r²SCAN+SOC single point with band energies, 2 runs (4 atoms, 100 k-points): 7 s (bands at 75 k-points) and 8 s (bands at 125 k-points) on 16 vCPUs (AMD EPYC).", "BoltzTraP2, band interpolation and Boltzmann transport (4 atoms, 4 bands, 216 irreducible k-points): 5 s on 4 vCPUs (AMD EPYC).", "BoltzTraP2, band interpolation and search for valleys (4 atoms, 4 bands, 216 irreducible k-points): 4 s on 4 vCPUs (AMD EPYC).", "Together these used 6.7 vCPU-minutes."]}}